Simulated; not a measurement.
{"formula": "FePd6Bi", "space_group": "Fm-3m", "property": "relaxed structure and formation energy", "method": {"name": "r²SCAN", "program": "dft", "known_error": "On magnetic metals in our tests, it missed measured formation enthalpies by 0.08 eV per atom and volumes by 2% on average. Its competing phases and elements may have used any of our builds. Put on one zero, their energies agreed within 0.13 meV per atom in nine of ten, but about one magnetic run in fifty ended in another state."}, "notes": ["A learned potential took the relaxation's first steps, and DFT finished it. No distortion of lower symmetry was looked for, except any that an order of spins or orbitals brings, so the crystal may be unstable against one.", "The values with spin–orbit coupling rest on a further run, with no atom moved and the spins started along c. All the others leave it out. In our tests on four compounds of Pb, formation energies lay 0.12 eV per atom below measured enthalpies on average without the coupling, and 0.03 below with it.", "The hull is built from a list of measured and predicted phases of these elements, in the same method. Most of those were relaxed by a learned potential and then loosely by DFT, which in a few left the potential's cell as it was.", "In our tests the cohesive energies of 22 transition metals missed by 0.4 eV per atom on average, and a compound carries its elements' errors in proportion.", "Without spin–orbit coupling, which lowers free atoms of Tl, Pb, Bi and Po, the cohesive energy is too high.", "The states at the Fermi level are averaged over about 0.1 eV.", "Our list of phases has no other structure of this formula, so none was compared.", "r²SCAN puts the magnetic metals Cr, Fe and Co too low in energy beside many of their compounds, so one that has been made can seem unstable, most of all where that element is among its competing phases. In our tests, the formation energies of CoSb, Co₂P, Zr₂Co, HfCo₂, FeGe, FeSi and Cr₃Si lay about 0.1 to 0.2 eV per atom above measured ones, but those of Pt's alloys with Cr or Fe (CrPt₃, FePt, FePt₃ and Fe₃Pt) lay about as far below.", "r²SCAN can give a metal moments that are too large, or that the real one lacks, and can choose the wrong order."], "values": {"formation_energy_eV_per_atom": -0.16, "energy_above_hull_meV_per_atom": 41, "cohesive_energy_eV_per_atom": 4.1, "band_gap_eV": 0.0, "states_at_fermi_level_per_eV_per_atom": 0.18, "unenhanced_sommerfeld_coefficient_mJ_per_K2_per_mol_of_atoms": 0.43, "density_g_per_cm3": 11.87, "volume_Å3_per_atom": 15.8, "magnetic_order": "antiferromagnetic", "kind_of_order_is_decided_in_this_method": true, "net_moment_μB_per_formula_unit": 0.0, "formation_energy_with_spin_orbit_eV_per_atom": -0.126, "band_gap_with_spin_orbit_eV": 0.0, "states_at_fermi_level_with_spin_orbit_per_eV_per_atom": 0.2, "dimensions_of_bonding": 3, "is_polar": false, "nearest_neighbours_Å": {"Fe–Pd": 2.82, "Pd–Bi": 2.82}, "neighbours": {"Fe": "12 Pd at 2.82 Å [cuboctahedron]", "Pd": "2 Fe at 2.82 Å, 8 Pd at 2.82 Å and 2 Bi at 2.82 Å [cuboctahedron]", "Bi": "12 Pd at 2.82 Å [cuboctahedron]"}, "shortest_distances_of_other_pairs_Å": {"Fe–Bi": 3.98}, "lowest_mixture_of_other_formulas": [{"formula": "Fe2Pd7", "space_group": "Fmmm", "share_of_atoms": 0.562, "formation_energy_eV_per_atom": -0.157, "structure_is_by_analogy": true}, {"formula": "Pd5Bi2", "space_group": "C2/m", "share_of_atoms": 0.438, "formation_energy_eV_per_atom": -0.256, "structure_is_from": "the Materials Project"}], "energy_above_that_mixture_meV_per_atom": 41}, "structure": {"cell": {"a": 7.967}, "sites": [["Fe", "4a", 0, 0, 0], ["Pd", "24d", 0, 0.25, 0.25], ["Bi", "4b", 0.5, 0.5, 0.5]], "relaxed_in": "r²SCAN", "before_relaxation": {"source": "a calculated one, made by putting other elements into a structure from the Materials Project or the Crystallography Open Database and relaxing it with the learned potential PET-OMat", "space_group": "Fm-3m", "cell": {"a": 8.03}, "sites": [["Fe", "4a", 0, 0, 0], ["Pd", "24d", 0, 0.25, 0.25], ["Bi", "4b", 0.5, 0.5, 0.5]]}}, "notes_on_the_results": {"notes": ["The formation energy is relative to ferromagnetic bcc Fe, fcc Pd (ferromagnetic in r²SCAN, unlike the real metal; the moments lower that metal by about 10 meV per Pd atom) and rhombohedral Bi.", "It has no gap, as the valence and conduction bands overlap, by at least 0.38 eV.", "With spin–orbit coupling it has no gap, as the valence and conduction bands overlap by at least 0.23 eV. Without it there is none, as they overlap by at least 0.38 eV. The two overlaps come from different k-points, so a change in them needn't all be the coupling's."]}, "run_times": {"relaxation_and_ground_state": ["r²SCAN single point, 9 runs: from 6 s (8 atoms, 4×4×4 k-mesh, spin-polarised) to 50 s (16 atoms, 256 k-points, spin-polarised, light settings) on 4 vCPUs, summing to 2.8 min.", "r²SCAN single point, 2 runs (16 atoms, spin-polarised): 17 s (256 k-points, light settings) and 32 s (392 k-points) on 16 vCPUs.", "r²SCAN relaxation (8 atoms, 7×7×7 k-mesh, spin-polarised, 4 steps): 16 s on 4 vCPUs (Intel Xeon 6975P-C).", "r²SCAN relaxation (16 atoms, 392 k-points, spin-polarised, 4 steps): 25 s on 16 vCPUs (AMD EPYC).", "r²SCAN single point with band energies, 3 runs (16 atoms, 392 k-points, spin-polarised): from 23 s (bands at 11 k-points) to 60 s (bands at 301 k-points) on 16 vCPUs (AMD EPYC), summing to 1.9 min.", "r²SCAN single point with band energies (16 atoms, 392 k-points, bands at 29 k-points, spin-polarised): 69 s on 4 vCPUs (Intel Xeon).", "r²SCAN single point with density of states (16 atoms, 108 k-points, 864-point k-mesh for the density of states, spin-polarised): 48 s on 16 vCPUs (Intel Xeon).", "r²SCAN+SOC single point with density of states (16 atoms, 108 k-points, 864-point k-mesh for the density of states): 26 min on 16 vCPUs (AMD EPYC).", "r²SCAN+SOC single point with band energies (16 atoms, 108 k-points, bands at 11 k-points): 15 min on 4 vCPUs (Intel Xeon 6975P-C).", "Together these used 9.3 vCPU-hours."]}}